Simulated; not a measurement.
{"formula": "Mg2Au", "space_group": "Pnma", "property": "relaxed structure and formation energy", "method": {"name": "r²SCAN", "program": "our DFT code", "known_error": "On alloys and other crystals with few anions or none in our tests, it missed measured formation enthalpies by 0.05 eV per atom and volumes by 1.5% on average."}, "notes": ["The values with spin–orbit coupling rest on a further run, with no atom moved. All the others leave it out. In our tests on six compounds, our DFT code and VASP differed by 0.01 eV per atom on average in the coupling's effect on the formation energy.", "The hull is built from a list of measured and predicted phases of these elements, in the same method. Most of those were relaxed by a learned potential and then loosely by DFT, which in a few left the potential's cell as it was.", "In our tests the cohesive energies of 22 transition metals missed by 0.4 eV per atom on average, and a compound carries its elements' errors in proportion.", "The states at the Fermi level are averaged over about 0.1 eV.", "A label such as Mg1 counts that element's sites, in the structure's order.", "The formation energy is relative to hcp Mg and fcc Au.", "The relaxed crystal is itself among the listed phases, one from the Materials Project."], "structure": {"cell": {"a": 6.098, "b": 4.447, "c": 8.403}, "sites": [["Mg", "4c", 0.0389, 0.25, 0.1998], ["Mg", "4c", 0.1709, 0.25, 0.5619], ["Au", "4c", 0.2268, 0.25, 0.8839]], "relaxed_in": "r²SCAN", "before_relaxation": {"source": "a measured one from the Crystallography Open Database", "space_group": "Pnma", "cell": {"a": 6.114, "b": 4.52, "c": 8.256}, "sites": [["Mg", "4c", 0.032, 0.25, 0.225], ["Mg", "4c", 0.189, 0.25, 0.571], ["Au", "4c", 0.216, 0.25, 0.899]]}}, "values": {"formation_energy_eV_per_atom": -0.515, "energy_above_hull_meV_per_atom": 0, "cohesive_energy_eV_per_atom": 2.8, "band_gap_eV": 0.0, "states_at_fermi_level_per_eV_per_atom": 0.34, "unenhanced_sommerfeld_coefficient_mJ_per_K2_per_mol_of_atoms": 0.8, "density_g_per_cm3": 7.16, "volume_Å3_per_atom": 18.99, "magnetic_order": "none", "formation_energy_with_spin_orbit_eV_per_atom": -0.529, "band_gap_with_spin_orbit_eV": 0.0, "states_at_fermi_level_with_spin_orbit_per_eV_per_atom": 0.34, "dimensions_of_bonding": 3, "is_polar": false, "nearest_neighbours_Å": {"Mg–Au": 2.73}, "neighbours": {"Mg1": "5 Au (2 at 2.84, 1 at 2.89 and 2 at 3.06 Å) and 8 Mg at 3.07 to 3.25 Å", "Mg2": "5 Au (1 at 2.73, 3 at 2.75 and 1 at 3.42 Å) and 8 Mg at 3.07 to 3.25 Å", "Au": "10 Mg at 2.73 to 3.42 Å"}, "shortest_distances_of_other_pairs_Å": {"Au–Au": 3.79}, "lowest_mixture_of_other_formulas": [{"formula": "Mg5Au3", "space_group": "I4/mcm", "share_of_atoms": 0.667, "formation_energy_eV_per_atom": -0.542, "structure_is_from": "Alexandria"}, {"formula": "Mg3Au", "space_group": "P6_3cm", "share_of_atoms": 0.333, "formation_energy_eV_per_atom": -0.434, "structure_is_from": "the Materials Project"}], "energy_above_that_mixture_meV_per_atom": -9}, "measured": ["Measured at an unlisted temperature: a = 6.114 Å, b = 4.520 Å and c = 8.256 Å (Philips Journal of Research 39, 275, 1984; COD 1510233). The relaxed volume is 0.1% smaller. In the measured cell, the relaxed fractional coordinates put every atom within 0.22 Å of its measured place.", "The measured melting point is 1061 K, by thermal analysis (assessed by the Alloy Phase Diagram Program).", "Measured: volume 19.01 Å³/atom (diffraction)."], "notes_on_the_results": {"notes": ["DFT reaches this structure both by itself and after a learned potential has taken the relaxation's first steps. No distortion of lower symmetry was looked for, except any that an order of spins or orbitals brings, so the crystal may be unstable against one.", "Learned potentials relaxed some other structures of this formula and put them higher, and DFT didn't calculate them. The nearest is in space group I4/mmm, and is estimated to lie about 60 meV per atom higher.", "No lower state came from starting with parallel spins."]}, "run_times": {"relaxation_and_ground_state": ["The learned potential PET-MAD, first guess at the structure, which DFT may not use (12 atoms): 10 s on 4 vCPUs (Intel Xeon).", "Our DFT code, r²SCAN single point, 6 runs (12 atoms): from 8 s (144 k-points, light settings) to 43 s (384 k-points) on 4 vCPUs (Intel Xeon), summing to 2.4 min.", "Our DFT code, r²SCAN relaxation (12 atoms, 168 k-points, 5 steps): 17 s on 16 vCPUs (AMD EPYC).", "Our DFT code, r²SCAN relaxation, 3 runs (12 atoms): from 28 s (72 k-points, 5 steps) to 2.7 min (384 k-points, 5 steps) on 4 vCPUs, summing to 3.8 min.", "Our DFT code, r²SCAN single point with band energies (12 atoms, 210 k-points, bands at 192 k-points): 45 s on 4 vCPUs (Intel Xeon 6975P-C).", "Our DFT code, r²SCAN single point with density of states (12 atoms, 108 k-points, 864-point k-mesh for the density of states): 44 s on 4 vCPUs (Intel Xeon 6975P-C).", "Our DFT code, r²SCAN+SOC single point with density of states (12 atoms, 108 k-points, 864-point k-mesh for the density of states): 10 s on one H100 GPU.", "Together these used 36 vCPU-minutes and 10 s of an H100."]}}